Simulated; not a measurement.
{"formula": "RbI", "space_group": "Fm-3m", "property": "relaxed structure and ground state", "method": {"name": "r²SCAN", "program": "dft", "spin_orbit_shift_from": {"band gap": "r²SCAN+SOC", "formation energy": "r²SCAN+SOC"}, "in_general": "The crystal is relaxed with density functional theory in a plane-wave PAW code, using r²SCAN, a meta-GGA functional, with spin. DFT starts from a learned potential's guess (PET-MAD or PET-OMat) where that lies near the starting structure, and from the starting structure too where the guess goes far. A few collinear magnetic orders are tried wherever a moment survives, and the relaxation keeps the starting symmetry unless such an order lowers it. All this is at 0 K, for perfectly ordered crystals, without zero-point energy, spin–orbit coupling, a Hubbard U or long-range dispersion forces."}, "structure": {"cell": {"a": 7.4}, "sites": [["Rb", "4a", 0, 0, 0], ["I", "4b", 0.5, 0.5, 0.5]], "relaxed_in": "r²SCAN", "starting_structure": "a measured one from the Crystallography Open Database", "before_relaxation": {"space_group": "Fm-3m", "cell": {"a": 7.329}, "sites": [["Rb", "4a", 0, 0, 0], ["I", "4b", 0.5, 0.5, 0.5]]}}, "values": {"volume_Å3_per_atom": 50.66, "density_g_per_cm3": 3.48, "formation_energy_eV_per_atom": -1.728, "cohesive_energy_eV_per_atom": 2.73, "band_gap_eV": 4.45, "least_direct_gap_eV": 4.45, "formation_energy_with_spin_orbit_eV_per_atom": -1.714, "band_gap_with_spin_orbit_eV": 4.14, "magnetic_order": "none"}, "measured": ["Measured at an unlisted temperature: a = 7.342 Å (Wyckoff, Crystal Structures, volume 1, 1963; COD 9008710). The relaxed volume is 2.4% larger.", "The calculation began from the structure of COD 9009738 (the Crystallography Open Database).", "That cell is probably in kX units, and so 0.2% too short, which makes its volume 0.6% too small."], "notes_on_the_results": {"notes": ["Relaxed RbI: space group Fm-3m, 2 atoms in the primitive cell, 50.66 Å³ per atom, 3.48 g/cm³", "Neighbours: Rb has 6 I at 3.70 Å [RbI₆ octahedron]. I has 6 Rb at 3.70 Å.", "Formation energy: −1.728 eV per atom, from bcc Rb (space group Im-3m) and solid I₂ (space group Cmce).", "Magnetism: no moments survive from a start with parallel spins.", "Band gap (r²SCAN): 4.45 eV, direct, at Γ.", "Band gap in r²SCAN, with spin–orbit coupling: 4.14 eV, against 4.45 eV without it. With it the gap is direct, or nearly so.", "In r²SCAN the coupling raises the formation energy by 0.014 eV per atom, to −1.714."]}, "run_times": {"this_calculation": ["r²SCAN single point, 2 runs (2 atoms): 3 s (4×4×4 k-mesh) and 8 s (5×5×5 k-mesh, spin-polarised) on 4 vCPUs (Intel Xeon).", "r²SCAN relaxation, 2 runs (2 atoms): 7 s (7×7×7 k-mesh, 2 steps) and 11 s (5×5×5 k-mesh, 4 steps) on 4 vCPUs (Intel Xeon).", "r²SCAN single point with band energies, 2 runs (2 atoms, 5×5×5 k-mesh): 2 s (bands at 29 k-points) and 3 s (bands at 2 k-points) on 4 vCPUs (Intel Xeon).", "r²SCAN+SOC single point with band energies, 2 runs (2 atoms, 4×4×4 k-mesh): 14 s (bands at 6 k-points) and 16 s (with a search for the band edges over many further k-points) on 4 vCPUs (Intel Xeon).", "Together these used 4.3 vCPU-minutes."]}}